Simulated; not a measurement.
{"formula": "Rh4Al", "space_group": "I4/m", "property": "electric field gradients and quadrupole couplings", "method": {"name": "r²SCAN", "program": "dft", "known_error": "In our tests on 74 crystals, 83 quadrupole couplings of various elements lay typically 10% from the measured ones, and within 25% four times in five, though small ones can be far off."}, "notes": ["The gradients are for atoms at rest. Vzz is the tensor's principal value of largest size. A coupling is the size of eQVzz/h, for the isotope's tabulated quadrupole moment Q (Stone, IAEA, INDC(NDS)-0833, 2021)."], "caution": "Some of these results are doubtful; see the notes after them.", "values": {"sites": {"Rh": {"Vzz_1e21_V_per_m2": 2.95, "asymmetry": 0.86}, "Al": {"Vzz_1e21_V_per_m2": 0.38, "asymmetry": 0.0, "Vzz_axis": "along c", "isotope": "27Al", "quadrupole_coupling_size_MHz": 1.34, "highest_NQR_line_MHz": 0.401}}}, "structure": {"cell": {"a": 5.982, "c": 3.825}, "sites": [["Rh", "8h", 0.1976, 0.3976, 0], ["Al", "2a", 0, 0, 0]], "relaxed_in": "r²SCAN", "starting_structure": "a calculated one from the Alexandria database"}, "ground_state": {"method": "r²SCAN", "program": "dft", "energy_above_hull_meV_per_atom": 58, "magnetic_order": "none"}, "notes_on_the_results": {"notes": ["By Löwdin's projections, Al's p orbital along the axis of Vzz holds 0.74 electrons, and the two across it 0.77 each on average. These counts move charge from anions to cations, so they compare only between sites with like neighbours, and to about 0.03 electron. In our tests an imbalance of under 0.2 electron followed the gradient poorly.", "At Rh, a coarser mesh of k-points may change the gradient by up to a quarter, or by 0.04 × 10²¹ V/m² where it is small.", "Where the asymmetry is near 1, Vzz's sign and axis say little."]}, "run_times": {"this_property": ["r²SCAN single point with electric field gradients (5 atoms, 6,000 k-points): 10 s on 16 vCPUs (AMD EPYC).", "r²SCAN single point with electric field gradients (5 atoms, 2,916 k-points): 19 s on 4 vCPUs (AMD EPYC).", "r²SCAN single point (5 atoms, 1,296 k-points): 7 s on 4 vCPUs (AMD EPYC).", "Together these used 4.4 vCPU-minutes."]}}